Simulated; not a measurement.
{"formula": "Gd5Lu3O12", "space_group": "I2_12_12_1", "property": "infrared spectrum", "method": {"name": "r²SCAN, from the harmonic vibrations at Γ and the Born charges, with those charges from Berry phases, and with the electronic permittivity in HSE06", "program": "dft", "known_error": "In our tests of r²SCAN on 200 measured infrared and Raman lines of 41 crystals, half of the frequencies were within 1.6% and nine in ten within 7%, soft ones worst, but no intensity was compared with a measurement; none of those tests was on a magnet."}, "notes": ["By symmetry, the optical modes are 27A, seen in Raman spectra alone; and 30B1 + 30B2 + 30B3, seen in both Raman and infrared spectra.", "Only a few kinds of bond are examined in naming a mode's motion, so it may also stretch others.", "The lines are at their harmonic, transverse frequencies. Stability away from Γ wasn't calculated. Intensities are areas, averaged over directions and for a mole of the formula as it's written. A relative one has the largest as 100, and is null where symmetry forbids the line. Brackets give the direction of the field that is absorbed. Only the main shares of the kinetic energy are given.", "The remaining notes are on the crystal's structure and ground state.", "The gap in r²SCAN is typically 20 to 30% too narrow, by our tests.", "r²SCAN can choose the wrong magnetic order, or give one to a crystal that really has none."], "caution": "Some of these results are doubtful; see the notes after them.", "values": {"infrared_active_lines": 90, "strongest_line_cm-1": 293, "its_intensity_km_per_mol": 2053, "total_intensity_km_per_mol": 15879, "highest_polar_longitudinal_frequency_cm-1": 604, "lines": [{"frequency_cm-1": 84, "symmetry": "A", "relative_intensity": null, "raman_active": true, "kinetic_energy": "Lu 75%, Gd 22%"}, {"frequency_cm-1": 86, "symmetry": "B3 (∥ a)", "relative_intensity": 0, "raman_active": true, "kinetic_energy": "Lu 50%, Gd 46%"}, {"frequency_cm-1": 87, "symmetry": "B1 (∥ c)", "relative_intensity": 0, "raman_active": true, "kinetic_energy": "Lu 52%, Gd 43%"}, {"frequency_cm-1": 88, "symmetry": "B2 (∥ b)", "relative_intensity": 0, "raman_active": true, "kinetic_energy": "Lu 50%, Gd 45%"}, {"frequency_cm-1": 93, "symmetry": "B3 (∥ a)", "relative_intensity": 0, "raman_active": true, "kinetic_energy": "Gd 83%"}, {"frequency_cm-1": 93, "symmetry": "A", "relative_intensity": null, "raman_active": true, "kinetic_energy": "Lu 61%, Gd 35%"}, {"frequency_cm-1": 93, "symmetry": "B2 (∥ b)", "relative_intensity": 0, "raman_active": true, "kinetic_energy": "Gd 85%"}, {"frequency_cm-1": 94, "symmetry": "A", "relative_intensity": null, "raman_active": true, "kinetic_energy": "Lu 52%, Gd 44%"}, {"frequency_cm-1": 96, "symmetry": "B1 (∥ c)", "relative_intensity": 0, "raman_active": true, "kinetic_energy": "Lu 50%, Gd 46%"}, {"frequency_cm-1": 99, "symmetry": "B3 (∥ a)", "relative_intensity": 0, "raman_active": true, "kinetic_energy": "Gd 81%, Lu 15%"}, {"frequency_cm-1": 100, "symmetry": "B1 (∥ c)", "relative_intensity": 0, "raman_active": true, "kinetic_energy": "Gd 72%, Lu 23%"}, {"frequency_cm-1": 101, "symmetry": "B2 (∥ b)", "relative_intensity": 0, "raman_active": true, "kinetic_energy": "Gd 77%, Lu 19%"}, {"frequency_cm-1": 110, "symmetry": "B2 (∥ b)", "relative_intensity": 0, "raman_active": true, "kinetic_energy": "Lu 86%"}, {"frequency_cm-1": 111, "symmetry": "B1 (∥ c)", "relative_intensity": 0, "raman_active": true, "kinetic_energy": "Lu 76%, Gd 21%"}, {"frequency_cm-1": 113, "symmetry": "B3 (∥ a)", "relative_intensity": 0, "raman_active": true, "kinetic_energy": "Lu 75%, Gd 22%"}, {"frequency_cm-1": 118, "symmetry": "A", "relative_intensity": null, "raman_active": true, "kinetic_energy": "Gd 75%, Lu 21%"}, {"frequency_cm-1": 123, "symmetry": "B2 (∥ b)", "relative_intensity": 0, "raman_active": true, "kinetic_energy": "Lu 51%, Gd 47%"}, {"frequency_cm-1": 124, "symmetry": "B3 (∥ a)", "relative_intensity": 0, "raman_active": true, "kinetic_energy": "Gd 55%, Lu 44%"}, {"frequency_cm-1": 124, "symmetry": "B1 (∥ c)", "relative_intensity": 0, "raman_active": true, "kinetic_energy": "Lu 70%, Gd 29%"}, {"frequency_cm-1": 129, "symmetry": "B1 (∥ c)", "relative_intensity": 0, "raman_active": true, "kinetic_energy": "Gd 96%"}, {"frequency_cm-1": 129, "symmetry": "B3 (∥ a)", "relative_intensity": 0, "raman_active": true, "kinetic_energy": "Gd 65%, Lu 33%"}, {"frequency_cm-1": 129, "symmetry": "B2 (∥ b)", "relative_intensity": 0, "raman_active": true, "kinetic_energy": "Gd 65%, Lu 33%"}, {"frequency_cm-1": 131, "symmetry": "B2 (∥ b)", "relative_intensity": 0, "raman_active": true, "kinetic_energy": "Gd 59%, Lu 37%"}, {"frequency_cm-1": 132, "symmetry": "B1 (∥ c)", "relative_intensity": 0, "raman_active": true, "kinetic_energy": "Gd 94%"}, {"frequency_cm-1": 135, "symmetry": "B3 (∥ a)", "relative_intensity": 0, "raman_active": true, "kinetic_energy": "Gd 95%"}, {"frequency_cm-1": 142, "symmetry": "A", "relative_intensity": null, "raman_active": true, "kinetic_energy": "Gd 64%, Lu 32%"}, {"frequency_cm-1": 143, "symmetry": "B2 (∥ b)", "relative_intensity": 0, "raman_active": true, "kinetic_energy": "Lu 64%, Gd 33%"}, {"frequency_cm-1": 143, "symmetry": "B1 (∥ c)", "relative_intensity": 0, "raman_active": true, "kinetic_energy": "Gd 68%, Lu 29%"}, {"frequency_cm-1": 145, "symmetry": "B3 (∥ a)", "relative_intensity": 0, "raman_active": true, "kinetic_energy": "Gd 64%, Lu 33%"}, {"frequency_cm-1": 146, "symmetry": "A", "relative_intensity": null, "raman_active": true, "kinetic_energy": "Gd 93%"}, {"frequency_cm-1": 168, "symmetry": "A", "relative_intensity": null, "raman_active": true, "kinetic_energy": "Gd 51%, Lu 45%"}, {"frequency_cm-1": 170, "symmetry": "B1 (∥ c)", "relative_intensity": 0, "raman_active": true, "kinetic_energy": "Lu 73%, Gd 22%"}, {"frequency_cm-1": 171, "symmetry": "A", "relative_intensity": null, "raman_active": true, "kinetic_energy": "Lu 48%, Gd 47%"}, {"frequency_cm-1": 173, "symmetry": "B3 (∥ a)", "relative_intensity": 0, "raman_active": true, "kinetic_energy": "Gd 50%, Lu 43%"}, {"frequency_cm-1": 175, "symmetry": "B3 (∥ a)", "relative_intensity": 0, "raman_active": true, "kinetic_energy": "Gd 76%, Lu 18%"}, {"frequency_cm-1": 175, "symmetry": "A", "relative_intensity": null, "raman_active": true, "kinetic_energy": "Lu 51%, Gd 45%"}, {"frequency_cm-1": 175, "symmetry": "B1 (∥ c)", "relative_intensity": 0, "raman_active": true, "kinetic_energy": "Gd 78%, Lu 16%"}, {"frequency_cm-1": 178, "symmetry": "B2 (∥ b)", "relative_intensity": 0, "raman_active": true, "kinetic_energy": "Gd 56%, Lu 38%"}, {"frequency_cm-1": 180, "symmetry": "B2 (∥ b)", "relative_intensity": 0, "raman_active": true, "kinetic_energy": "Gd 82%"}, {"frequency_cm-1": 184, "symmetry": "B2 (∥ b)", "relative_intensity": 0, "raman_active": true, "kinetic_energy": "Gd 80%, Lu 17%"}, {"frequency_cm-1": 184, "symmetry": "B1 (∥ c)", "relative_intensity": 0, "raman_active": true, "kinetic_energy": "Gd 73%, Lu 23%"}, {"frequency_cm-1": 187, "symmetry": "B3 (∥ a)", "relative_intensity": 0, "raman_active": true, "kinetic_energy": "Gd 96%"}, {"frequency_cm-1": 217, "symmetry": "B2 (∥ b)", "relative_intensity": 0, "raman_active": true, "kinetic_energy": "Gd 68%, Lu 31%"}, {"frequency_cm-1": 218, "symmetry": "B1 (∥ c)", "relative_intensity": 0, "raman_active": true, "kinetic_energy": "Gd 68%, Lu 32%"}, {"frequency_cm-1": 219, "symmetry": "B3 (∥ a)", "relative_intensity": 0, "raman_active": true, "kinetic_energy": "Gd 72%, Lu 28%"}, {"frequency_cm-1": 265, "symmetry": "B1 (∥ c)", "relative_intensity": 71, "raman_active": true, "kinetic_energy": "O 92%", "motion": "stretches Lu–O and Gd–O"}, {"frequency_cm-1": 268, "symmetry": "B2 (∥ b)", "relative_intensity": 85, "raman_active": true, "kinetic_energy": "O 92%", "motion": "stretches Lu–O and Gd–O"}, {"frequency_cm-1": 271, "symmetry": "B3 (∥ a)", "relative_intensity": 52, "raman_active": true, "kinetic_energy": "O 92%"}, {"frequency_cm-1": 293, "symmetry": "B3 (∥ a)", "relative_intensity": 100, "raman_active": true, "kinetic_energy": "O 90%", "motion": "stretches Gd–O"}, {"frequency_cm-1": 294, "symmetry": "A", "relative_intensity": null, "raman_active": true, "kinetic_energy": "O 96%", "motion": "stretches Lu–O"}, {"frequency_cm-1": 300, "symmetry": "B1 (∥ c)", "relative_intensity": 85, "raman_active": true, "kinetic_energy": "O 92%", "motion": "stretches Gd–O and Lu–O"}, {"frequency_cm-1": 302, "symmetry": "B2 (∥ b)", "relative_intensity": 77, "raman_active": true, "kinetic_energy": "O 92%", "motion": "stretches Gd–O"}, {"frequency_cm-1": 306, "symmetry": "B3 (∥ a)", "relative_intensity": 1, "raman_active": true, "kinetic_energy": "O 97%", "motion": "stretches Gd–O"}, {"frequency_cm-1": 309, "symmetry": "B1 (∥ c)", "relative_intensity": 0, "raman_active": true, "kinetic_energy": "O 96%", "motion": "stretches Gd–O"}, {"frequency_cm-1": 309, "symmetry": "B2 (∥ b)", "relative_intensity": 0, "raman_active": true, "kinetic_energy": "O 96%", "motion": "stretches Gd–O"}, {"frequency_cm-1": 312, "symmetry": "B2 (∥ b)", "relative_intensity": 11, "raman_active": true, "kinetic_energy": "O 95%", "motion": "stretches Gd–O"}, {"frequency_cm-1": 312, "symmetry": "B1 (∥ c)", "relative_intensity": 0, "raman_active": true, "kinetic_energy": "O 96%", "motion": "stretches Gd–O"}, {"frequency_cm-1": 317, "symmetry": "A", "relative_intensity": null, "raman_active": true, "kinetic_energy": "O 98%", "motion": "stretches Lu–O and Gd–O"}, {"frequency_cm-1": 318, "symmetry": "B1 (∥ c)", "relative_intensity": 0, "raman_active": true, "kinetic_energy": "O 99%", "motion": "stretches Gd–O"}, {"frequency_cm-1": 319, "symmetry": "B3 (∥ a)", "relative_intensity": 23, "raman_active": true, "kinetic_energy": "O 96%", "motion": "stretches Gd–O and Lu–O"}, {"frequency_cm-1": 323, "symmetry": "B3 (∥ a)", "relative_intensity": 0, "raman_active": true, "kinetic_energy": "O 96%", "motion": "stretches Gd–O"}, {"frequency_cm-1": 323, "symmetry": "B2 (∥ b)", "relative_intensity": 2, "raman_active": true, "kinetic_energy": "O 98%", "motion": "stretches Gd–O"}, {"frequency_cm-1": 324, "symmetry": "A", "relative_intensity": null, "raman_active": true, "kinetic_energy": "O 99%", "motion": "stretches Gd–O"}, {"frequency_cm-1": 330, "symmetry": "B3 (∥ a)", "relative_intensity": 29, "raman_active": true, "kinetic_energy": "O 97%", "motion": "stretches Gd–O and Lu–O"}, {"frequency_cm-1": 336, "symmetry": "B2 (∥ b)", "relative_intensity": 18, "raman_active": true, "kinetic_energy": "O 97%", "motion": "stretches Lu–O and Gd–O"}, {"frequency_cm-1": 337, "symmetry": "B1 (∥ c)", "relative_intensity": 1, "raman_active": true, "kinetic_energy": "O 98%", "motion": "stretches Lu–O and Gd–O"}, {"frequency_cm-1": 339, "symmetry": "A", "relative_intensity": null, "raman_active": true, "kinetic_energy": "O 98%", "motion": "stretches Gd–O and Lu–O"}, {"frequency_cm-1": 339, "symmetry": "B3 (∥ a)", "relative_intensity": 25, "raman_active": true, "kinetic_energy": "O 97%", "motion": "stretches Lu–O"}, {"frequency_cm-1": 340, "symmetry": "B1 (∥ c)", "relative_intensity": 46, "raman_active": true, "kinetic_energy": "O 96%", "motion": "stretches Lu–O and Gd–O"}, {"frequency_cm-1": 341, "symmetry": "B2 (∥ b)", "relative_intensity": 42, "raman_active": true, "kinetic_energy": "O 96%", "motion": "stretches Lu–O and Gd–O"}, {"frequency_cm-1": 342, "symmetry": "A", "relative_intensity": null, "raman_active": true, "kinetic_energy": "O 97%", "motion": "stretches Gd–O"}, {"frequency_cm-1": 344, "symmetry": "B3 (∥ a)", "relative_intensity": 8, "raman_active": true, "kinetic_energy": "O 99%", "motion": "stretches Gd–O"}, {"frequency_cm-1": 344, "symmetry": "B2 (∥ b)", "relative_intensity": 0, "raman_active": true, "kinetic_energy": "O 99%", "motion": "stretches Gd–O"}, {"frequency_cm-1": 345, "symmetry": "B1 (∥ c)", "relative_intensity": 41, "raman_active": true, "kinetic_energy": "O 97%", "motion": "stretches Gd–O and Lu–O"}, {"frequency_cm-1": 352, "symmetry": "A", "relative_intensity": null, "raman_active": true, "kinetic_energy": "O 97%", "motion": "stretches Gd–O"}, {"frequency_cm-1": 361, "symmetry": "B1 (∥ c)", "relative_intensity": 0, "raman_active": true, "kinetic_energy": "O 96%", "motion": "stretches Gd–O"}, {"frequency_cm-1": 367, "symmetry": "A", "relative_intensity": null, "raman_active": true, "kinetic_energy": "O 97%", "motion": "stretches Lu–O and Gd–O"}, {"frequency_cm-1": 368, "symmetry": "B3 (∥ a)", "relative_intensity": 0, "raman_active": true, "kinetic_energy": "O 95%", "motion": "stretches Gd–O"}, {"frequency_cm-1": 368, "symmetry": "B2 (∥ b)", "relative_intensity": 0, "raman_active": true, "kinetic_energy": "O 96%", "motion": "stretches Gd–O"}, {"frequency_cm-1": 371, "symmetry": "A", "relative_intensity": null, "raman_active": true, "kinetic_energy": "O 97%"}, {"frequency_cm-1": 375, "symmetry": "A", "relative_intensity": null, "raman_active": true, "kinetic_energy": "O 97%"}, {"frequency_cm-1": 378, "symmetry": "B2 (∥ b)", "relative_intensity": 0, "raman_active": true, "kinetic_energy": "O 98%", "motion": "stretches Gd–O"}, {"frequency_cm-1": 380, "symmetry": "B3 (∥ a)", "relative_intensity": 1, "raman_active": true, "kinetic_energy": "O 98%", "motion": "stretches Gd–O"}, {"frequency_cm-1": 383, "symmetry": "B1 (∥ c)", "relative_intensity": 0, "raman_active": true, "kinetic_energy": "O 98%", "motion": "stretches Gd–O and Lu–O"}, {"frequency_cm-1": 386, "symmetry": "A", "relative_intensity": null, "raman_active": true, "kinetic_energy": "O 97%", "motion": "stretches Lu–O and Gd–O"}, {"frequency_cm-1": 396, "symmetry": "B2 (∥ b)", "relative_intensity": 7, "raman_active": true, "kinetic_energy": "O 99%"}, {"frequency_cm-1": 399, "symmetry": "B1 (∥ c)", "relative_intensity": 2, "raman_active": true, "kinetic_energy": "O 99%", "motion": "stretches Gd–O"}, {"frequency_cm-1": 403, "symmetry": "B3 (∥ a)", "relative_intensity": 3, "raman_active": true, "kinetic_energy": "O 99%", "motion": "stretches Gd–O"}, {"frequency_cm-1": 410, "symmetry": "A", "relative_intensity": null, "raman_active": true, "kinetic_energy": "O 98%", "motion": "stretches Gd–O"}, {"frequency_cm-1": 421, "symmetry": "B2 (∥ b)", "relative_intensity": 0, "raman_active": true, "kinetic_energy": "O 98%", "motion": "stretches Gd–O and Lu–O"}, {"frequency_cm-1": 422, "symmetry": "B3 (∥ a)", "relative_intensity": 0, "raman_active": true, "kinetic_energy": "O 98%", "motion": "stretches Gd–O and Lu–O"}, {"frequency_cm-1": 424, "symmetry": "B1 (∥ c)", "relative_intensity": 0, "raman_active": true, "kinetic_energy": "O 98%", "motion": "stretches Gd–O and Lu–O"}, {"frequency_cm-1": 424, "symmetry": "A", "relative_intensity": null, "raman_active": true, "kinetic_energy": "O 98%", "motion": "stretches Gd–O"}, {"frequency_cm-1": 440, "symmetry": "B2 (∥ b)", "relative_intensity": 3, "raman_active": true, "kinetic_energy": "O 99%", "motion": "stretches Gd–O"}, {"frequency_cm-1": 440, "symmetry": "B1 (∥ c)", "relative_intensity": 1, "raman_active": true, "kinetic_energy": "O 99%", "motion": "stretches Gd–O and Lu–O"}, {"frequency_cm-1": 449, "symmetry": "B3 (∥ a)", "relative_intensity": 5, "raman_active": true, "kinetic_energy": "O 99%", "motion": "stretches Gd–O"}, {"frequency_cm-1": 454, "symmetry": "B2 (∥ b)", "relative_intensity": 2, "raman_active": true, "kinetic_energy": "O 100%", "motion": "stretches Lu–O and Gd–O"}, {"frequency_cm-1": 455, "symmetry": "B3 (∥ a)", "relative_intensity": 0, "raman_active": true, "kinetic_energy": "O 99%", "motion": "stretches Gd–O"}, {"frequency_cm-1": 455, "symmetry": "B1 (∥ c)", "relative_intensity": 0, "raman_active": true, "kinetic_energy": "O 100%", "motion": "stretches Gd–O"}, {"frequency_cm-1": 468, "symmetry": "B2 (∥ b)", "relative_intensity": 0, "raman_active": true, "kinetic_energy": "O 99%", "motion": "stretches Gd–O"}, {"frequency_cm-1": 469, "symmetry": "B3 (∥ a)", "relative_intensity": 0, "raman_active": true, "kinetic_energy": "O 99%", "motion": "stretches Gd–O and Lu–O"}, {"frequency_cm-1": 474, "symmetry": "B1 (∥ c)", "relative_intensity": 0, "raman_active": true, "kinetic_energy": "O 99%", "motion": "stretches Gd–O"}, {"frequency_cm-1": 502, "symmetry": "A", "relative_intensity": null, "raman_active": true, "kinetic_energy": "O 98%", "motion": "stretches Gd–O"}, {"frequency_cm-1": 511, "symmetry": "B2 (∥ b)", "relative_intensity": 0, "raman_active": true, "kinetic_energy": "O 97%", "motion": "stretches Gd–O and Lu–O"}, {"frequency_cm-1": 517, "symmetry": "B1 (∥ c)", "relative_intensity": 0, "raman_active": true, "kinetic_energy": "O 97%", "motion": "stretches Lu–O and Gd–O"}, {"frequency_cm-1": 518, "symmetry": "B3 (∥ a)", "relative_intensity": 0, "raman_active": true, "kinetic_energy": "O 98%", "motion": "stretches Lu–O and Gd–O"}, {"frequency_cm-1": 544, "symmetry": "B1 (∥ c)", "relative_intensity": 7, "raman_active": true, "kinetic_energy": "O 97%", "motion": "stretches Gd–O"}, {"frequency_cm-1": 545, "symmetry": "B3 (∥ a)", "relative_intensity": 7, "raman_active": true, "kinetic_energy": "O 97%", "motion": "stretches Gd–O and Lu–O"}, {"frequency_cm-1": 547, "symmetry": "B2 (∥ b)", "relative_intensity": 9, "raman_active": true, "kinetic_energy": "O 97%", "motion": "stretches Gd–O"}, {"frequency_cm-1": 558, "symmetry": "A", "relative_intensity": null, "raman_active": true, "kinetic_energy": "O 100%", "motion": "stretches Lu–O"}, {"frequency_cm-1": 562, "symmetry": "A", "relative_intensity": null, "raman_active": true, "kinetic_energy": "O 100%", "motion": "stretches Gd–O"}, {"frequency_cm-1": 568, "symmetry": "A", "relative_intensity": null, "raman_active": true, "kinetic_energy": "O 100%", "motion": "stretches Gd–O"}, {"frequency_cm-1": 574, "symmetry": "A", "relative_intensity": null, "raman_active": true, "kinetic_energy": "O 98%", "motion": "stretches Gd–O"}, {"frequency_cm-1": 578, "symmetry": "A", "relative_intensity": null, "raman_active": true, "kinetic_energy": "O 98%", "motion": "stretches Gd–O"}, {"frequency_cm-1": 583, "symmetry": "B3 (∥ a)", "relative_intensity": 0, "raman_active": true, "kinetic_energy": "O 98%", "motion": "stretches Lu–O and Gd–O"}, {"frequency_cm-1": 584, "symmetry": "B1 (∥ c)", "relative_intensity": 0, "raman_active": true, "kinetic_energy": "O 98%", "motion": "stretches Gd–O and Lu–O"}, {"frequency_cm-1": 588, "symmetry": "B2 (∥ b)", "relative_intensity": 0, "raman_active": true, "kinetic_energy": "O 98%", "motion": "stretches Gd–O and Lu–O"}]}, "structure": {"cell": {"a": 10.626, "b": 10.629, "c": 10.655}, "sites": [["Gd", "4a", 0.0332, 0, 0.25], ["Gd", "4b", 0.25, 0.4687, 0], ["Gd", "4b", 0.25, 0.9666, 0], ["Gd", "4c", 0, 0.25, 0.0314], ["Gd", "4c", 0, 0.25, 0.5353], ["Lu", "4a", 0.5344, 0, 0.25], ["Lu", "8d", 0.2475, 0.2498, 0.7514], ["O", "8d", 0.1081, 0.3505, 0.876], ["O", "8d", 0.1137, 0.1558, 0.3782], ["O", "8d", 0.1181, 0.1088, 0.6575], ["O", "8d", 0.1226, 0.3877, 0.1541], ["O", "8d", 0.1534, 0.379, 0.6152], ["O", "8d", 0.155, 0.1223, 0.1116]], "relaxed_in": "r²SCAN", "starting_structure": "a guess, made by putting other elements into another crystal's structure, and relaxing or resizing it with learned potentials"}, "ground_state": {"method": "r²SCAN", "program": "dft", "energy_above_hull_meV_per_atom": 9, "magnetic_order": "ferrimagnetic", "kind_of_order_is_decided_in_this_method": false}, "notes_on_the_results": {"notes": ["Those differ slightly, which adds to the error of any difference between the runs, and can by itself fail a check.", "The field's k-mesh was a little too coarse. So HSE06's response is corrected by half of the change that PBEsol shows from that mesh to a converged one, since HSE06's electronic permittivity changed by about that share in our tests. Uncorrected, the mean electronic permittivity is 3.66. In our tests HSE06's electronic permittivity was 5% below the measured one in MnO, and 7 to 25% below PBEsol+U's in four oxides.", "The second strongest line, at 300 cm⁻¹, is 85% as strong as the strongest, so a small error could make them change places.", "The Born charges, as means over directions and each element's atoms, are 3.76 for Gd, 3.69 for Lu and −2.49 for O. A line's dipole needn't follow from the mean Born charges, since their principal values run from 2.79 to 4.26 for Lu.", "The remaining notes are on the crystal's structure and ground state.", "The magnetic order is undecided, since the lowest states are too close to rank with confidence."]}, "run_times": {"this_property": ["r²SCAN finite-difference Γ-point phonons with their ground state (40 atoms, 3×3×3 k-mesh, spin-polarised): 52 min on 16 vCPUs (AMD EPYC).", "r²SCAN single point with Berry-phase polarisation, 61 runs (40 atoms, 3×3×3 k-mesh, spin-polarised): 41 s to 1.7 min each on 16 vCPUs (AMD EPYC), summing to 65 min.", "HSE06 single point (40 atoms, 4 k-points, spin-polarised): 85 s on 16 vCPUs (AMD EPYC).", "HSE06 DFPT permittivity and Born charges with their ground state (40 atoms, 4 k-points, spin-polarised): 38 min on 32 vCPUs (AMD EPYC).", "PBEsol single point (40 atoms, 3×3×3 k-mesh, spin-polarised): 73 s on 4 vCPUs (AMD EPYC).", "PBEsol single point (40 atoms, 72 k-points, spin-polarised): 46 s on 16 vCPUs (AMD EPYC).", "PBEsol single point with band energies, 2 runs (40 atoms, 72 k-points, spin-polarised): 52 s (bands at 12 k-points) and 99 s (bands at 38 k-points) on 16 vCPUs (AMD EPYC).", "PBEsol DFPT permittivity and Born charges with their ground state (40 atoms, 4 k-points, spin-polarised): 5.7 min on 16 vCPUs (AMD EPYC).", "PBEsol DFPT permittivity and Born charges with their ground state (40 atoms, 3×3×3 k-mesh, further k-points of its own for the field's response, spin-polarised): 3.3 min on 16 vCPUs (AMD EPYC).", "Together these used 55 vCPU-hours."]}}